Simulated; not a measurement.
{"material": "amorphous Al₆₃Y₃₇ oxide", "family": "silicate glasses and oxynitrides", "design": {"base": "Al", "second": "Y", "second_percent": 37, "third": null, "third_percent": 0, "fourth": null, "fourth_percent": 0, "nitrogen": 0}, "nominal_atomic_percent": {"Al": 25.2, "O": 60.0, "Y": 14.8}, "method": "One cell of this glass, which learned potentials quenched from the melt and DFT then relaxed. One cell's values scatter about the glass's. Springs kept the hot anions from pairing. So fast a quench leaves more disorder than a real glass has, and the composition may really crystallise or unmix. VASP then calculated the cells in r²SCAN+rVV10 at one k-point, without spin. A learned potential proposes how the ions follow a strain or a field, and directions in which it slides are pinned. That can leave one cell's modulus a fifth too high. The moduli are Voigt's averages, an upper bound. Neighbours are counted within 1.32 times the cation's usual distance to its three nearest anions, and their means are over the cations. The mean bond length averages each kind of bond's median. The formation energy is from the elements' crystals and molecules, with no correction. The electrons' responses are plain r²SCAN's. The spectrum is of independent electrons on a finer mesh, with the empty bands raised by HSE06's shift. Tauc's line is fitted where α is 30,000 to 200,000 per cm, and no gap is given where it ends well below the cells' lowest transitions. The index is at 633 nm, from ε∞ in a finite field, with that spectrum's dispersion.", "check_against_measurements": {"summary": "Against measurements on dense films and bulk glasses of oxides and oxynitrides, this method's mean error, and its root-mean-square error in a change, were: density 1% low and 5% (45 cases); Young's modulus 18% low and 21% (29 cases); index 1% high and 3% (34 cases); dielectric constant κ 3% low and 37% (76 cases); Tauc gap 13% low and 23% (31 cases, and 1 with no value). Over amorphous materials of all sorts, they were 1% high and 2% for 50 bond lengths, and 1% high and 13% for 53 coordination numbers. No formation energy or thermal conductivity was compared.", "properties": {"density": {"bar": "met", "least_change_taken_as_resolved": "12%"}, "Young's modulus": {"bar": "missed, with an error in a change of 21% (23% among films), against a bar of 11% and 64% for predicting no change", "least_change_taken_as_resolved": "26%"}, "refractive index": {"bar": "missed, with an error in a change of 4.1% among films, against a bar of 3.5% and 19% for predicting no change", "least_change_taken_as_resolved": "7%"}, "dielectric constant κ": {"bar": "missed, with an error in a change of 37% (45% among films), against a bar of 15% and 90% for predicting no change", "least_change_taken_as_resolved": "45%"}, "Tauc gap": {"bar": "missed, with an error in a change of 23%, against a bar of 9% and 39% for predicting no change", "least_change_taken_as_resolved": "26%"}, "mean bond length": {"bar": "missed, with an error in a change of 2.7% among films, against a bar of 2% and 22% for predicting no change", "least_change_taken_as_resolved": "4%"}, "mean coordination number": {"bar": "missed, with an error in a change of 13% (15% among films), against a bar of 10% and 69% for predicting no change", "least_change_taken_as_resolved": "17%"}}}, "atoms_in_the_cell": {"Al": 26, "O": 60, "Y": 14}, "density_g_per_cm3": 3.909, "youngs_modulus_gpa": 124.691, "mean_coordination": 4.95, "mean_bond_length_angstrom": 1.999, "formation_energy_ev_per_atom": -3.466, "static_dielectric_constant": 11.783, "refractive_index": 1.782, "tauc_gap_ev": 5.61, "bulk_modulus_gpa": 105.258, "shear_modulus_gpa": 47.864, "electronic_dielectric_constant": 3.114, "hse06_gap_between_levels_at_gamma_ev": 5.195, "failures": [], "structure_from_the_learned_potential": {"cubic_cell_side_angstrom": 10.741, "positions_angstrom": {"Al": [[5.314, 0.349, 8.089], [9.699, 0.557, 1.4], [7.692, 9.105, 1.561], [2.939, 10.537, 6.334], [5.381, 1.699, 5.0], [6.614, 6.389, 0.636], [8.453, 4.662, 1.911], [8.978, 1.926, 9.373], [10.123, 4.17, 5.111], [4.388, 3.363, 7.51], [4.567, 7.906, 6.163], [3.435, 8.593, 8.69], [10.514, 7.052, 4.357], [4.005, 2.234, 10.2], [0.582, 9.915, 8.109], [6.337, 3.889, 9.812], [9.161, 8.83, 6.042], [7.71, 6.871, 3.687], [1.14, 6.92, 9.298], [2.197, 5.327, 3.322], [5.55, 9.356, 3.39], [8.389, 2.53, 3.391], [4.683, 6.3, 8.868], [6.863, 10.001, 5.69], [5.224, 10.064, 0.016], [7.984, 6.002, 6.345]], "O": [[3.05, 8.848, 5.785], [3.764, 10.237, 7.907], [0.655, 0.413, 9.306], [2.673, 3.557, 7.403], [0.556, 1.277, 1.207], [6.843, 5.957, 4.976], [6.216, 10.273, 9.331], [8.689, 1.023, 0.057], [4.19, 0.756, 0.432], [9.372, 9.536, 1.479], [2.961, 6.685, 8.664], [6.278, 10.194, 1.432], [9.828, 5.002, 0.872], [5.269, 3.143, 0.239], [1.263, 0.181, 6.776], [3.791, 5.812, 2.706], [8.834, 4.413, 6.352], [6.207, 0.666, 6.593], [8.938, 7.179, 5.408], [4.713, 1.96, 8.579], [10.061, 7.358, 9.826], [7.079, 5.826, 2.28], [4.971, 7.855, 7.95], [1.567, 6.386, 0.219], [9.357, 6.853, 3.0], [7.391, 7.923, 0.291], [9.902, 9.119, 7.609], [4.173, 6.242, 5.966], [0.545, 5.647, 8.217], [1.538, 8.954, 1.439], [9.37, 1.163, 3.049], [1.608, 0.357, 3.897], [0.048, 8.779, 4.884], [7.386, 5.06, 10.56], [5.416, 3.251, 6.119], [1.605, 3.853, 2.582], [7.881, 6.398, 8.042], [9.24, 4.076, 3.556], [7.522, 2.936, 8.945], [7.579, 3.07, 1.931], [2.323, 2.53, 10.093], [7.227, 2.297, 4.631], [5.854, 0.276, 3.919], [5.19, 4.622, 8.567], [5.616, 8.835, 5.135], [10.269, 3.166, 9.51], [0.366, 5.601, 5.214], [0.282, 2.672, 5.421], [9.381, 1.496, 7.666], [7.075, 8.419, 3.078], [1.63, 8.688, 8.824], [3.716, 1.169, 5.604], [2.778, 4.48, 4.78], [1.29, 6.882, 3.214], [7.497, 8.871, 6.895], [4.642, 2.658, 3.547], [4.061, 8.816, 2.698], [3.873, 8.992, 10.384], [5.042, 6.473, 10.608], [8.53, 10.255, 5.155]], "Y": [[2.133, 5.528, 6.651], [10.581, 7.433, 1.237], [9.358, 5.248, 9.293], [0.769, 3.424, 0.671], [2.394, 2.402, 4.128], [1.949, 10.703, 0.227], [5.839, 1.732, 1.958], [2.066, 9.027, 3.662], [7.699, 2.539, 6.749], [4.979, 4.883, 4.37], [3.331, 7.308, 1.15], [8.115, 8.481, 8.88], [0.92, 2.248, 8.031], [10.465, 0.484, 4.933]]}}, "structure_relaxed_by_dft": {"cubic_cell_side_angstrom": 10.728, "positions_angstrom": {"Al": [[5.316, 0.348, 8.077], [9.699, 0.572, 1.409], [7.696, 9.102, 1.568], [2.932, 10.518, 6.324], [5.378, 1.694, 5.004], [6.609, 6.387, 0.643], [8.46, 4.684, 1.939], [8.959, 1.92, 9.367], [10.113, 4.169, 5.132], [4.384, 3.354, 7.504], [4.568, 7.885, 6.153], [3.435, 8.588, 8.677], [10.495, 7.037, 4.345], [4.008, 2.232, 10.193], [0.572, 9.89, 8.096], [6.33, 3.896, 9.807], [9.132, 8.822, 6.014], [7.7, 6.864, 3.697], [1.139, 6.903, 9.278], [2.194, 5.315, 3.303], [5.546, 9.343, 3.365], [8.384, 2.54, 3.397], [4.69, 6.295, 8.852], [6.838, 10.013, 5.623], [5.213, 10.053, 0.032], [7.957, 5.992, 6.339]], "O": [[3.044, 8.825, 5.783], [3.76, 10.229, 7.898], [0.638, 0.399, 9.3], [2.671, 3.543, 7.383], [0.569, 1.291, 1.208], [6.828, 5.937, 4.97], [6.207, 10.261, 9.332], [8.667, 1.041, 0.082], [4.191, 0.761, 0.448], [9.373, 9.54, 1.494], [2.965, 6.67, 8.665], [6.264, 10.173, 1.453], [9.816, 5.0, 0.868], [5.265, 3.148, 0.25], [1.259, 0.172, 6.769], [3.785, 5.806, 2.692], [8.82, 4.413, 6.365], [6.196, 0.672, 6.579], [8.906, 7.166, 5.384], [4.716, 1.956, 8.574], [10.056, 7.352, 9.795], [7.063, 5.823, 2.287], [4.969, 7.85, 7.938], [1.554, 6.351, 0.215], [9.34, 6.819, 2.985], [7.406, 7.916, 0.301], [9.886, 9.087, 7.577], [4.177, 6.219, 5.967], [0.549, 5.618, 8.206], [1.531, 8.929, 1.429], [9.367, 1.178, 3.05], [1.617, 0.346, 3.902], [0.035, 8.76, 4.862], [7.379, 5.072, 10.539], [5.406, 3.248, 6.109], [1.61, 3.837, 2.57], [7.848, 6.394, 8.032], [9.238, 4.081, 3.575], [7.511, 2.939, 8.943], [7.579, 3.092, 1.938], [2.323, 2.509, 10.066], [7.218, 2.303, 4.629], [5.886, 0.255, 3.954], [5.181, 4.612, 8.563], [5.601, 8.806, 5.109], [10.251, 3.16, 9.495], [0.359, 5.606, 5.223], [0.275, 2.668, 5.441], [9.35, 1.479, 7.662], [7.073, 8.407, 3.076], [1.629, 8.664, 8.801], [3.715, 1.161, 5.599], [2.767, 4.477, 4.766], [1.282, 6.864, 3.212], [7.471, 8.889, 6.861], [4.643, 2.636, 3.539], [4.054, 8.817, 2.67], [3.861, 8.993, 10.37], [5.042, 6.479, 10.594], [8.519, 10.245, 5.118]], "Y": [[2.135, 5.52, 6.645], [10.559, 7.422, 1.219], [9.341, 5.24, 9.274], [0.781, 3.448, 0.652], [2.392, 2.398, 4.13], [1.945, 10.693, 0.228], [5.852, 1.74, 1.954], [2.062, 9.006, 3.649], [7.679, 2.534, 6.749], [4.973, 4.867, 4.352], [3.312, 7.292, 1.135], [8.083, 8.474, 8.846], [0.922, 2.24, 8.021], [10.454, 0.479, 4.928]]}}, "run_times": ["melt and quench on the learned potential PET-MAD-S 1.6 (with VASP's single points, to correct its pressure), 5 runs (100 atoms): 5,876 to 6,685 s each on 4 vCPUs (AMD EPYC).", "r²SCAN+rVV10 relaxation in VASP, 6 runs (100 atoms): 300 to 1,142 s each on 16 vCPUs (AMD EPYC).", "r²SCAN response to a field in VASP, 4 runs (100 atoms): 1,409 to 1,456 s each on 16 vCPUs (AMD EPYC).", "r²SCAN+rVV10 force constants in VASP, 4 runs (100 atoms): 420 to 791 s each on 16 vCPUs (AMD EPYC, Intel Xeon).", "r²SCAN+rVV10 elastic constants in VASP, 6 runs (100 atoms): 864 to 1,068 s each on 16 vCPUs (AMD EPYC).", "HSE06 levels in VASP, 4 runs (100 atoms): 139 to 313 s each on 16 vCPUs (AMD EPYC).", "r²SCAN optical spectrum in VASP, 4 runs (100 atoms): 475 to 845 s each on 16 vCPUs (AMD EPYC).", "melt and quench on the learned potential PET-MAD-S 1.6 (100 atoms): 8,279 s on 4 vCPUs (AMD EPYC)."]}